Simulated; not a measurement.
{"formula": "FeTiO3", "space_group": "Pnma", "property": "altermagnetism and spin splitting", "method": {"name": "r²SCAN+U (U = 2.5 eV on Fe and 1.4 eV on Ti)", "program": "dft", "known_error": "Its classing of a given order agreed with a second analysis for all 137 antiferromagnets in our tests, so it is as sure as the calculated order and structure."}, "notes": ["These values belong to the calculated collinear order, which may well not be the real one, and another order would have others.", "The remaining notes are on the crystal's structure and ground state.", "In our tests on oxides, the gap in r²SCAN with a U missed measured ones by 0.5 eV on average, and was about as often too wide as too narrow.", "r²SCAN+U can choose the wrong magnetic order, or give one to a crystal that really has none."], "caution": "The crystal's structure or ground state is in some doubt; see the notes after the results.", "values": {"is_altermagnet": false, "largest_spin_moment_within_a_sphere_μB": 3.42, "best_other_order_less_best_altermagnet_meV_per_magnetic_atom": -5.7}, "measured": ["Measured on FeTiO3 (R-3): ordered moment 4 μB (for Fe, approximate, neutron diffraction)."], "structure": {"cell": {"a": 5.224, "b": 7.477, "c": 5.193}, "sites": [["Fe", "4c", 0.0374, 0.25, 0.5108], ["Ti", "4a", 0, 0, 0], ["O", "4c", 0.4395, 0.25, 0.6056], ["O", "8d", 0.1794, 0.5573, 0.6743]], "relaxed_in": "r²SCAN+U (U = 2.5 eV on Fe and 1.4 eV on Ti)", "starting_structure": "a calculated one from the Open Quantum Materials Database"}, "ground_state": {"method": "r²SCAN+U", "program": "dft", "energy_above_hull_meV_per_atom": 63, "magnetic_order": "antiferromagnetic"}, "notes_on_the_results": {"notes": ["In the calculated order, spins are opposed in all of the Fe–Fe pairs at 3.60 Å and in all at 3.76 Å. The real crystal's pattern can be another.", "It isn't an altermagnet, since an inversion takes one spin's atoms to the other's, which makes the two spins' bands the same at every k-point. Of the orders that were searched, the best altermagnet lies 5.7 meV per Fe higher. That compares the best order of each sort on the structure and k-points of the search's rougher runs, and so leaves out what each gains by relaxing.", "The remaining notes are on the crystal's structure and ground state.", "The crystal lies 63 meV per atom above another structure of this formula, one from the Materials Project in space group P-1."]}}